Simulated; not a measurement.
{"formula": "Ag2InGaSe4", "space_group": "I-4", "property": "point defect", "of": {"defect": "Se vacancy"}, "method": {"name": "r²SCAN+rVV10 supercell at one k-point, searched from several starting structures in PBEsol, corrected for its size, and set against HSE06's band edges", "program": "VASP 6.6.1, with our DFT code for the band edges and the permittivity, and pydefect 0.10.1 for the correction", "known_error": "Seven anion vacancies' levels were 0.6 eV from measured ones on average; formation energies were 0.5 eV off for Schottky and Frenkel pairs, nearly all in halides, and a like calculation of neutral oxygen vacancies was 0.8 eV off."}, "notes": ["Charges from +2 to −2 were calculated, in a supercell of 48 atoms whose images lie 11.1 Å apart. There, at one mean-value k-point, away from Γ, VASP relaxed 13 defect structures with PBEsol, and then, with r²SCAN+rVV10, the best at each charge that the defect held. A relaxation stops, often at its first step in the second functional, once it is predicted to gain under 4 meV more in the first or 8 meV in the second, and that gain is counted. One that runs out of steps may have up to 50 meV left. The size correction (after Kumagai and Oba) uses a static permittivity of 10.7 to 11.0 by axis.", "The remaining notes are on the crystal's structure and ground state.", "r²SCAN+rVV10 puts Cu's and Ag's filled d levels too high, so such a compound's gap is typically 0.6 to 1.1 eV too narrow, and can close."], "caution": "Some of these results are doubtful; see the notes after them.", "structure": {"cell": {"a": 6.048, "c": 11.377}, "sites": [["Ag", "2a", 0, 0, 0], ["Ag", "2c", 0, 0.5, 0.25], ["In", "2b", 0, 0, 0.5], ["Ga", "2d", 0, 0.5, 0.75], ["Se", "8g", 0.2316, 0.2643, 0.6312]], "relaxed_in": "r²SCAN+rVV10", "starting_structure": "a calculated one from the Materials Project"}, "values": {"host_band_gap_eV": 1.18, "stable_charges": [2, 0, -1], "further_charges_may_be_stable": true, "transition_levels": [{"charges": "+2/0", "above_valence_band_eV": 0.26, "below_conduction_band_eV": 0.92}, {"charges": "0/-1", "above_valence_band_eV": 1.12, "below_conduction_band_eV": 0.06}], "formation_energy_with_fermi_level_at_valence_band_top_eV": {"+2": 1.11, "0": 1.63, "-1": 2.75, "-2": 4.24}, "formation_energy_with_fermi_level_in_mid_gap_eV": 1.63, "growth_for_these_energies": {"favours_the_defect": "most", "chemical_potentials_from_elements_at_0_K_eV": {"Se": -0.58}, "in_equilibrium_with": ["elemental Ag", "solid AgGaSe₂ from the Materials Project", "solid AgInSe₂ from the Materials Project", "solid InGaSe₃ from the Materials Project"]}, "opposite_growth": {"chemical_potentials_from_elements_at_0_K_eV": {"Se": 0.0}, "in_equilibrium_with": ["elemental Se"], "adds_to_formation_energy_eV": 0.58}, "unpaired_electrons": {"+2": 0, "0": 0, "-1": 1}}, "ground_state": {"method": "r²SCAN+rVV10", "program": "our DFT code", "energy_above_hull_meV_per_atom": 1, "magnetic_order": "none"}, "notes_on_the_results": {"notes": ["Aligned by the mean electrostatic potential, HSE06's valence-band top lies 0.35 eV below r²SCAN+rVV10's, and its conduction-band bottom 0.25 eV above r²SCAN+rVV10's, whose gap is 0.58 eV with the supercell's settings. Unless it is said below, a deep level stays put while those edges move, so its depth changes by that edge's shift.", "The level (+2/0) takes more than one electron at once, and there the charge +1 lies at most 0.26 eV higher (which is what a free hole adds to the charge of 0), so the size of any negative U isn't known.", "At a charge of +2, one In atom nearby moves 1.0 Å away from the site, and then has 3 Se at 2.53 to 2.56 Å. At a charge of 0, one Ag atom nearby moves 1.1 Å towards the site, and then has 1 Ag at 2.77 Å, 3 Se at 2.86 to 3.00 Å, 1 In at 2.89 Å and 1 Ga at 2.95 Å, while one other Ag atom moves 0.8 Å towards the site. At a charge of −1, with one unpaired electron and 53% of the atoms' spin on one In, one Ga and two Se, one Ag atom nearby moves 1.2 Å towards the site, and then has 1 Ag at 2.73 Å, 2 Se at 2.80 to 2.86 Å, 1 Ga at 2.83 Å and 1 In at 2.92 Å, while one other Ag atom moves 1.1 Å towards the site.", "That near the valence-band top, and at so high a charge, (+2/0) may not lie in the gap at all, given the error of the correction for the cell's size.", "At a charge of −2, where it isn't stable, the last carriers may be the band's own, which only so small a cell holds near the defect. The level (+2/0) lies inside r²SCAN's own valence band, and would leave the gap if it moved with that edge to HSE06's. The level (0/−1) lies inside r²SCAN's own conduction band, and would leave the gap if it moved with that edge to HSE06's. The level (0/−1) lies so near the conduction-band bottom that the charge −1 may not be stable. Only the nearest neighbours are listed, so longer bonds may be left out."]}, "run_times": {"this_property": ["Our DFT code, r²SCAN single point, 2 runs (8 atoms): 7 s (4×4×4 k-mesh) and 19 s (200 k-points) on 4 vCPUs (AMD EPYC).", "Our DFT code, r²SCAN single point with band energies, 2 runs (8 atoms, 5×5×5 k-mesh): 12 s (bands at 3 k-points) and 23 s (bands at 97 k-points) on 4 vCPUs (AMD EPYC).", "Our DFT code, HSE06 single point (8 atoms, 75 k-points): 30 s on 16 vCPUs (AMD EPYC).", "Our DFT code, r²SCAN single point with band energies (8 atoms, 5×5×5 k-mesh, bands at 4 k-points): 10 s on 4 vCPUs (AMD EPYC).", "Our DFT code, r²SCAN DFPT Γ-point phonons, permittivity and Born charges with their ground state (8 atoms, 200 k-points, further k-points of its own for the field's response): 5.1 min on 4 vCPUs (Intel Xeon 6975P-C).", "pydefect, finite-size charge corrections, 15 runs: 1 to 3 s each on 4 vCPUs, summing to 33 s.", "Its runs, timed or not, include those on the perfect crystal, and any on an element, but not those behind its hull of competing phases."]}}